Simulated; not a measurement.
{"material": "SrTi₀.₅Ge₀.₅O₃/BaGeO₃ on SrTi₀.₅Ge₀.₅O₃(001)", "family": "junctions of perovskite oxides", "design": {"substrate": "SrTi0.5Ge0.5O3", "face": "001", "first": "SrTi0.5Ge0.5O3", "second": "BaGeO3"}, "method": "PAW at 520 eV. Each layer is relaxed in r²SCAN as a strained bulk crystal. Its band edges are those of a dielectric-dependent hybrid, which is PBE0 with its share of exact exchange set once to the inverse of the layer's electronic permittivity in r²SCAN. r²SCAN adds the shifts from a finer k-mesh and from spin–orbit coupling. The potentials at the atoms of an r²SCAN superlattice line up the two layers, whose middles are held while the interfaces relax, and the barriers are the mean of its two interfaces'.", "check_against_measurements": {"summary": "The barrier for holes was compared with five measured junctions (Schafranek et al., 2011; Treske et al., 2015; Baniecki et al., 2017; Kim et al., 2019; Hoffmann et al., 2026), which are too few for a verdict. Two of the five are photoemission values that their authors think 0.3 and 0.4 eV too small, and two more junctions were left out since laboratories disagree. Its mean error was 0.58 eV in a value, more than the measured values' mean size of 0.34 eV, and 0.43 eV in a change between two junctions, which beats predicting no change (0.73 eV) only through one of the five. Two barriers calculated as 1.1 eV were measured as 0.16 and 0.30 eV, and one calculated as −0.54 eV as 0.15 eV. HSE06, which hadn't been chosen beforehand, did better on the same five, with 0.37 eV in a value and 0.16 eV in a change. The barrier for electrons did worse than predicting no change, with a mean error of 1.2 eV on six junctions, whose values were derived from valence offsets and gaps, or from tunnelling fits that their authors call underestimates (Kim et al., 2017 and 2019; Cho et al., 2021). Alloys and the gaps are unchecked.", "properties": {"barrier for holes": {"bar": "missed, with too few cases, an error in a change of 0.43 eV, against a bar of 0.35 and 0.73 for predicting no change, and an error in a value of 0.58 eV, against a bar of 0.17", "least_change_taken_as_resolved": "0.75 eV"}}, "failed": {"barrier for electrons": "an error in a change of 0.83 eV, against a bar of 0.13 and 0.27 for predicting no change"}}, "no_result": "A layer has next to no gap in r²SCAN, so it has no permittivity to set the hybrid by.", "run_times": ["r²SCAN relaxation of a strained layer in the DFT code, 4 runs (20 atoms): 21 to 63 s each on 16 vCPUs (AMD EPYC, Intel Xeon).", "r²SCAN bands and permittivity of a strained layer in the DFT code (20 atoms): 151 s on 16 vCPUs (Intel Xeon).", "r²SCAN bands and permittivity of a strained layer in the DFT code, with no result: 6 s on 16 vCPUs (Intel Xeon).", "r²SCAN relaxation of the superlattice (120 atoms): 259 s on 16 vCPUs (Intel Xeon)."]}